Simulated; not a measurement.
{"formula": "CaPt2Ge2", "space_group": "C2/m", "property": "Bader charges", "method": {"name": "r²SCAN, with Bader's analysis of the density", "program": "our DFT code", "known_error": "In our tests on over 100 crystals, our DFT code's and VASP's mean charges of an element differed by 0.01 e in the median, and by about 0.3 e at most, in perchlorates, where our DFT code's match a calculation with all the electrons."}, "notes": ["A Bader charge is not an oxidation state: in a salt it's usually smaller, and in an alloy it also counts how the atoms share the space.", "Our own script averages the atoms' charges, and gives any maximum of the density on a bond between two like atoms of a non-metal or metalloid to those atoms.", "Electrons between the atoms, as in an electride, count as an atom's unless the density has a maximum there.", "The values leave out spin–orbit coupling."], "caution": "The crystal's structure or ground state is in some doubt; see the notes after the results.", "values": {"mean_charges_e": {"Ca": 1.45, "Pt": -0.94, "Ge": 0.22}, "mean_basin_volumes_Å3": {"Ca": 13.6, "Pt": 23.4, "Ge": 17.6}}, "structure": {"cell": {"a": 5.681, "b": 6.94, "c": 5.451, "beta": 117.34}, "sites": [["Ca", "2a", 0, 0, 0], ["Pt", "4h", 0, 0.2141, 0.5], ["Ge", "4i", 0.3957, 0, 0.7249]], "relaxed_in": "r²SCAN", "starting_structure": "a calculated one from the Alexandria database"}, "ground_state": {"method": "r²SCAN", "program": "our DFT code", "energy_above_hull_meV_per_atom": 23, "magnetic_order": "none"}, "notes_on_the_results": {"notes": ["The remaining notes are on the crystal's structure and ground state.", "The crystal lies 23 meV per atom above another structure of this formula, one from OQMD in space group P2_1/c.", "Another structure of this formula, one from the Materials Project in space group P4/nmm, lies 8 meV per atom below the crystal."]}, "run_times": {"this_property": ["Our DFT code, r²SCAN single point with Bader charges (5 atoms, 1,089 k-points): 14 s on 4 vCPUs (AMD EPYC)."]}}